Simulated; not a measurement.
{"formula": "K2Sn2S5", "space_group": "C2/c", "property": "spin–orbit splittings at the band edges", "method": {"name": "r²SCAN with spin–orbit coupling", "program": "dft", "known_error": "In our tests on 11 semiconductors with no atom heavier than tellurium, r²SCAN's split-off energies were typically 5% under the measured ones (in Carrier and Wei, arXiv:cond-mat/0403409), while its gaps are usually too narrow, and its spin splittings have had only one test against measurement (Sakano et al., arXiv:1205.3005)."}, "notes": ["The bands, and so the gap, were made self-consistent with spin–orbit coupling, with no atom moved.", "The crystal has an inversion, which with time reversal keeps every level twofold, so no band's spins are split.", "Coordinates of k are in the reciprocal axes of the conventional cell.", "The remaining notes are on the crystal's structure and ground state.", "The gap in r²SCAN+rVV10 is typically 20 to 30% too narrow, by our tests."], "values": {"r²SCAN_gap_without_the_coupling_eV": 1.91, "r²SCAN_gap_with_the_coupling_eV": 1.91, "valence_top_at": "zone-boundary point k = (1, 0, 0)", "conduction_bottom_at": "Γ", "valence_spin_splitting_meV": 0, "valence_spin_splitting_coefficient_α_eV_Å": 0, "conduction_spin_splitting_meV": 0, "conduction_spin_splitting_coefficient_α_eV_Å": 0}, "measured": ["Measured: band gap 2.36 eV (monoclinic)."], "structure": {"cell": {"a": 11.04, "b": 7.705, "c": 11.628, "beta": 108.19}, "sites": [["K", "8f", 0.2219, 0.1653, 0.3177], ["Sn", "8f", 0.0934, 0.3419, 0.9416], ["S", "4e", 0, 0.8236, 0.25], ["S", "8f", 0.02, 0.3677, 0.1191], ["S", "8f", 0.1965, 0.0476, 0.0396]], "relaxed_in": "r²SCAN+rVV10", "starting_structure": "a calculated one from the Materials Project"}, "ground_state": {"method": "r²SCAN+rVV10", "program": "dft", "energy_above_hull_meV_per_atom": 0, "magnetic_order": "none"}, "notes_on_the_results": {"notes": ["Without the coupling, neither edge is a threefold level that lies clear of the other bands, so no split-off energy is given."]}, "run_times": {"this_property": ["r²SCAN single point (18 atoms, 24 k-points): 9 s on 4 vCPUs (AMD EPYC).", "r²SCAN single point (18 atoms, 96 k-points): 6 s on 16 vCPUs (AMD EPYC).", "r²SCAN single point with band energies, 2 runs (18 atoms, 24 k-points): 8 s (bands at 18 k-points) and 9 s (bands at 51 k-points) on 16 vCPUs.", "r²SCAN+SOC single point with band energies (18 atoms, 24 k-points, with a search for the band edges over many further k-points): 19 s on 16 vCPUs (AMD EPYC).", "Together these used 12 vCPU-minutes."]}}